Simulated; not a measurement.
{"material": "amorphous Si₀.₈Al₀.₂O₁.₉ on monolayer MoTe₂", "family": "amorphous insulators on monolayer channels", "design": {"channel": "MoTe2", "host": "Si", "guest": "Al", "share": 0.2, "nitrogen": 0}, "what": "one cell of amorphous Si₀.₈Al₀.₂O₁.₉", "formula": "Al8O76Si32", "method": "Quenched from the melt with the learned potential PET-MAD, which also gave the vibrations, and relaxed with its cell in r²SCAN (our DFT code). The gap with vibrations is from one snapshot, so its difference from the gap at rest is noisy. A gap is at Γ. It passes over one filled level for every 20 anions, and up to as many empty ones that are spread over fewer than ten atoms. The optical permittivity is from r²SCAN in VASP.", "check_against_measurements": {"summary": "This method failed its check, against 20 barriers for holes by photoemission on MoS₂ and WS₂ of one or more layers. A change of insulator was 1.31 eV off (root mean square), where 0.5 was allowed and predicting no change gives 1.28. The values were 1.0 eV off, and the worst, one each of TiO₂ and ZnO, 2.5 eV. Three changes of channel on silica were 0.95 eV off, against 0.57. Six conduction edges by internal photoemission were from 0.4 eV too low to 1.4 eV too high. These figures are from before hydrogen was tethered to the anions in the melt. The channel's gap, which the barrier for electrons subtracts, is unchecked, as are the density, the permittivity and the bonds.", "properties": {}}, "caveats": ["By our own rule, a cell is partly crystallised if its cations' strongest Bragg peak is over half a perfect crystal's. Glassy ones have 0.15 to 0.4 of it, and some lie between.", "The hybrid's gaps of these glasses can miss those of real films by about 2 eV either way. Silica's is 9.9 eV against a measured 8.9 (Afanas'ev and Stesmans, 2000)."], "quench_ps": 13.8, "partly_crystallised": false, "density_g_cm3": 2.086, "optical_permittivity_zz": 2.077, "gap_ev": {"r2scan": 5.03, "hse06": 6.123, "dielectric_dependent_pbe0": 9.3, "dielectric_dependent_pbe0_with_vibrations": 8.807}, "cations": {"Al": {"anions_around": 4.125, "median_bond_angstrom": 1.761}, "Si": {"anions_around": 4.031, "median_bond_angstrom": 1.617}}, "largest_force_left_ev_angstrom": 0.042, "structure_from_learned_potential": {"lattice_angstrom": [[12.317, 0.0, 0.0], [0.0, 12.317, 0.0], [0.0, 0.0, 12.317]], "sites_fractional": [["O", 0.2243, 0.6996, 0.5928], ["Al", 0.4174, 0.7641, 0.8342], ["O", 0.639, 0.5693, 0.6662], ["O", 0.6449, 0.0888, 0.5213], ["Si", 0.1571, 0.33, 0.8849], ["O", 0.7997, 0.9877, 0.9415], ["Si", 0.945, 0.731, 0.9961], ["O", 0.9992, 0.8982, 0.5361], ["Si", 0.5057, 0.5912, 0.9723], ["O", 0.3218, 0.2834, 0.6277], ["O", 0.0912, 0.8155, 0.7077], ["Si", 0.723, 0.6668, 0.9123], ["O", 0.3291, 0.2255, 0.1737], ["Si", 0.4731, 0.7373, 0.3448], ["O", 0.9286, 0.4068, 0.8005], ["O", 0.5798, 0.7852, 0.4023], ["Si", 0.1566, 0.4539, 0.4455], ["Si", 0.4345, 0.3442, 0.5936], ["O", 0.741, 0.2332, 0.6496], ["Si", 0.1724, 0.8265, 0.2655], ["O", 0.9064, 0.3197, 0.5357], ["O", 0.5826, 0.051, 0.9646], ["O", 0.3777, 0.7135, 0.4352], ["O", 0.1368, 0.4596, 0.8901], ["O", 0.4804, 0.5305, 0.0867], ["Si", 0.756, 0.0429, 0.465], ["O", 0.2063, 0.576, 0.4199], ["O", 0.0602, 0.1724, 0.3366], ["Si", 0.2542, 0.6889, 0.4673], ["O", 0.6871, 0.2798, 0.4569], ["O", 0.6391, 0.7875, 0.6056], ["Si", 0.9072, 0.4256, 0.4587], ["O", 0.4944, 0.684, 0.737], ["O", 0.1362, 0.2205, 0.5469], ["O", 0.5291, 0.5044, 0.8776], ["O", 0.301, 0.5824, 0.193], ["O", 0.2064, 0.3557, 0.3784], ["Si", 0.681, 0.8004, 0.4828], ["Si", 0.3871, 0.9291, 0.1931], ["O", 0.9533, 0.4427, 0.0392], ["O", 0.442, 0.3844, 0.4683], ["Si", 0.6226, 0.6952, 0.6957], ["Si", 0.0273, 0.4273, 0.1431], ["O", 0.4073, 0.6714, 0.9411], ["Al", 0.2268, 0.2791, 0.1001], ["Al", 0.1727, 0.2161, 0.4079], ["Si", 0.7864, 0.1322, 0.2246], ["O", 0.9933, 0.62, 0.9224], ["O", 0.0525, 0.5486, 0.2052], ["O", 0.8962, 0.8891, 0.74], ["O", 0.1359, 0.3102, 0.7453], ["Al", 0.0362, 0.8324, 0.4221], ["O", 0.619, 0.6612, 0.9898], ["O", 0.968, 0.7007, 0.391], ["Si", 0.9909, 0.2948, 0.7855], ["Al", 0.0039, 0.6862, 0.2424], ["O", 0.7493, 0.912, 0.4741], ["O", 0.1734, 0.6208, 0.0236], ["O", 0.9363, 0.7092, 0.1231], ["O", 0.8571, 0.1031, 0.5295], ["Al", 0.9053, 0.4893, 0.9147], ["Si", 0.1273, 0.5884, 0.9059], ["O", 0.1084, 0.2079, 0.1242], ["Si", 0.1947, 0.3094, 0.6189], ["Si", 0.2002, 0.7442, 0.7168], ["O", 0.4105, 0.4263, 0.2614], ["O", 0.9245, 0.7206, 0.6045], ["O", 0.6978, 0.7274, 0.7983], ["O", 0.164, 0.4259, 0.1207], ["O", 0.2544, 0.9065, 0.2098], ["O", 0.4927, 0.6253, 0.2804], ["O", 0.4351, 0.8275, 0.2596], ["O", 0.5302, 0.2543, 0.6106], ["Si", 0.4838, 0.3595, 0.346], ["Si", 0.8625, 0.2138, 0.6016], ["O", 0.2852, 0.1413, 0.3719], ["O", 0.1479, 0.7087, 0.2103], ["O", 0.7706, 0.066, 0.3374], ["O", 0.3013, 0.8041, 0.7659], ["O", 0.9119, 0.1396, 0.1891], ["Si", 0.5233, 0.9309, 0.9844], ["O", 0.8204, 0.4132, 0.3609], ["Si", 0.9746, 0.8365, 0.651], ["Al", 0.8765, 0.89, 0.8797], ["O", 0.171, 0.6429, 0.7983], ["Si", 0.0197, 0.2079, 0.2195], ["O", 0.9838, 0.3386, 0.2247], ["Si", 0.8809, 0.6619, 0.4962], ["O", 0.4187, 0.9258, 0.067], ["O", 0.0467, 0.8647, 0.2834], ["O", 0.1726, 0.433, 0.5761], ["O", 0.8206, 0.754, 0.9497], ["Si", 0.1813, 0.5742, 0.1469], ["O", 0.4917, 0.8748, 0.8734], ["O", 0.7379, 0.2532, 0.2455], ["Si", 0.3732, 0.1612, 0.2784], ["O", 0.9954, 0.8403, 0.949], ["O", 0.9424, 0.2048, 0.7075], ["O", 0.7829, 0.5519, 0.9078], ["O", 0.4392, 0.4467, 0.6706], ["Si", 0.6963, 0.0038, 0.0199], ["O", 0.0427, 0.2629, 0.9027], ["O", 0.7665, 0.7049, 0.4527], ["Al", 0.522, 0.5295, 0.7409], ["O", 0.4774, 0.2307, 0.3244], ["O", 0.0273, 0.4573, 0.4178], ["Si", 0.6433, 0.2147, 0.5621], ["O", 0.2521, 0.29, 0.9586], ["O", 0.4212, 0.0422, 0.245], ["O", 0.1853, 0.7935, 0.4026], ["Si", 0.4261, 0.5413, 0.2036], ["O", 0.6056, 0.406, 0.3196], ["O", 0.8735, 0.5359, 0.5224], ["Si", 0.7141, 0.3373, 0.3425], ["O", 0.7246, 0.0721, 0.1279], ["O", 0.6352, 0.8867, 0.0481]]}, "structure_after_r2scan": {"lattice_angstrom": [[12.504, -0.336, 0.391], [-0.336, 12.228, -0.084], [0.391, -0.084, 12.156]], "sites_fractional": [["O", 0.236, 0.7034, 0.5922], ["Al", 0.4222, 0.7501, 0.8389], ["O", 0.6404, 0.5587, 0.6612], ["O", 0.633, 0.0775, 0.5265], ["Si", 0.1383, 0.3253, 0.8777], ["O", 0.8204, 0.997, 0.9463], ["Si", 0.9441, 0.7305, 0.0008], ["O", 0.0225, 0.9072, 0.5407], ["Si", 0.5082, 0.5825, 0.9762], ["O", 0.3056, 0.2739, 0.6298], ["O", 0.1068, 0.82, 0.7094], ["Si", 0.7264, 0.6633, 0.9156], ["O", 0.3243, 0.2545, 0.1546], ["Si", 0.4821, 0.7621, 0.3373], ["O", 0.9166, 0.399, 0.8079], ["O", 0.5928, 0.7697, 0.3985], ["Si", 0.1549, 0.4544, 0.4425], ["Si", 0.4259, 0.3287, 0.6039], ["O", 0.7219, 0.2279, 0.6548], ["Si", 0.1855, 0.8224, 0.2633], ["O", 0.8965, 0.3226, 0.5479], ["O", 0.6023, 0.043, 0.9519], ["O", 0.3826, 0.7248, 0.4255], ["O", 0.1199, 0.4551, 0.8863], ["O", 0.4777, 0.5169, 0.0902], ["Si", 0.7448, 0.0406, 0.4639], ["O", 0.2105, 0.5777, 0.4179], ["O", 0.0521, 0.1647, 0.3311], ["Si", 0.2605, 0.6925, 0.4633], ["O", 0.6724, 0.2746, 0.4614], ["O", 0.6398, 0.7797, 0.6082], ["Si", 0.9049, 0.4284, 0.4701], ["O", 0.4995, 0.668, 0.7422], ["O", 0.1276, 0.2164, 0.5364], ["O", 0.5366, 0.4955, 0.8808], ["O", 0.2938, 0.5698, 0.1867], ["O", 0.1971, 0.3586, 0.3649], ["Si", 0.6861, 0.7923, 0.4827], ["Si", 0.4062, 0.9438, 0.1935], ["O", 0.9411, 0.4378, 0.0477], ["O", 0.4457, 0.3748, 0.4803], ["Si", 0.6278, 0.6843, 0.6979], ["Si", 0.018, 0.4253, 0.1446], ["O", 0.4117, 0.6584, 0.9488], ["Al", 0.2176, 0.2857, 0.0851], ["Al", 0.1639, 0.217, 0.394], ["Si", 0.7789, 0.1365, 0.2238], ["O", 0.9902, 0.6173, 0.9291], ["O", 0.0476, 0.5484, 0.2047], ["O", 0.9168, 0.8957, 0.7483], ["O", 0.1157, 0.3046, 0.7388], ["Al", 0.0489, 0.8347, 0.4247], ["O", 0.6185, 0.6598, 0.9943], ["O", 0.9748, 0.7029, 0.3938], ["Si", 0.9732, 0.2868, 0.7884], ["Al", 0.0079, 0.6888, 0.2423], ["O", 0.7498, 0.9097, 0.4711], ["O", 0.1741, 0.619, 0.016], ["O", 0.9355, 0.7098, 0.1302], ["O", 0.8426, 0.1061, 0.5258], ["Al", 0.8972, 0.4838, 0.9241], ["Si", 0.12, 0.5849, 0.9036], ["O", 0.1038, 0.2043, 0.1173], ["Si", 0.1847, 0.3037, 0.6126], ["Si", 0.2077, 0.7444, 0.7189], ["O", 0.4215, 0.4702, 0.2997], ["O", 0.9354, 0.7283, 0.6081], ["O", 0.7056, 0.7147, 0.7969], ["O", 0.1525, 0.4257, 0.1105], ["O", 0.2794, 0.8971, 0.2116], ["O", 0.4782, 0.672, 0.24], ["O", 0.4657, 0.8807, 0.2868], ["O", 0.5125, 0.2355, 0.6179], ["Si", 0.4875, 0.3776, 0.3524], ["Si", 0.8447, 0.2123, 0.6073], ["O", 0.2784, 0.153, 0.3496], ["O", 0.1537, 0.7064, 0.2038], ["O", 0.7532, 0.0667, 0.335], ["O", 0.31, 0.7923, 0.7765], ["O", 0.9045, 0.1355, 0.1868], ["Si", 0.5426, 0.9203, 0.9773], ["O", 0.8212, 0.4144, 0.3742], ["Si", 0.9943, 0.8428, 0.6562], ["Al", 0.8936, 0.8945, 0.8892], ["O", 0.1629, 0.6381, 0.791], ["Si", 0.0136, 0.2027, 0.2167], ["O", 0.9806, 0.3328, 0.2298], ["Si", 0.8864, 0.6655, 0.5039], ["O", 0.4417, 0.9125, 0.0691], ["O", 0.0641, 0.8641, 0.2831], ["O", 0.1751, 0.4289, 0.5715], ["O", 0.8255, 0.7535, 0.9519], ["Si", 0.1786, 0.5713, 0.1402], ["O", 0.5077, 0.8597, 0.8689], ["O", 0.7399, 0.2591, 0.2494], ["Si", 0.367, 0.186, 0.2534], ["O", 0.0023, 0.8412, 0.9555], ["O", 0.9184, 0.1967, 0.712], ["O", 0.7818, 0.5491, 0.9185], ["O", 0.435, 0.4274, 0.6884], ["Si", 0.708, 0.0071, 0.0155], ["O", 0.0234, 0.255, 0.9033], ["O", 0.7764, 0.7033, 0.4599], ["Al", 0.5244, 0.5155, 0.7437], ["O", 0.4688, 0.2579, 0.2995], ["O", 0.0269, 0.4594, 0.4268], ["Si", 0.6283, 0.2045, 0.5682], ["O", 0.2361, 0.2904, 0.9397], ["O", 0.4177, 0.0723, 0.209], ["O", 0.192, 0.7904, 0.4005], ["Si", 0.4201, 0.5564, 0.2032], ["O", 0.6142, 0.4157, 0.3295], ["O", 0.8743, 0.5398, 0.5357], ["Si", 0.7126, 0.3407, 0.3514], ["O", 0.7161, 0.0816, 0.125], ["O", 0.65, 0.8838, 0.0398]]}, "run_times": ["r²SCAN and HSE06 on the channel in our DFT code, 2 runs (3 to 12 atoms): 17 to 235 s each on 16 vCPUs (AMD EPYC, Intel Xeon).", "melt, quench and vibrations of the glass with PET-MAD, 6 runs (116 atoms): 2,184 to 2,346 s each on 4 vCPUs (AMD EPYC).", "r²SCAN relaxation of the glass in our DFT code, 6 runs (116 atoms): 107 to 225 s each on 16 vCPUs (AMD EPYC, Intel Xeon).", "levels of the glass in our DFT code, once with HSE06 and twice with dielectric-dependent PBE0, 6 runs (116 atoms): 189 to 423 s each on 16 vCPUs (AMD EPYC).", "melt and quench of the film with PET-MAD, 16 runs (186 atoms): 1,170 to 4,324 s each on 4 vCPUs (AMD EPYC, Intel Xeon).", "relaxation of the sheet on the film with PET-MAD and D3, 16 runs (222 atoms): 430 to 1,488 s each on 4 vCPUs (AMD EPYC, Intel Xeon).", "r²SCAN+rVV10 relaxation of the stack in our DFT code, 16 runs (222 atoms): 100 to 202 s each on 16 vCPUs (AMD EPYC, Intel Xeon)."]}